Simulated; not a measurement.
{"series": "Capture at the (+2/+1) level of Se_As in zinc-blende GaAs, alone and with a neighbouring defect", "what_changes": "the neighbour", "about": "These values are gathered from the members' own records, and the series may have further members that aren't given here. A pair of members is compared in the methods that have both. The methods disagree on it if two put it in opposite orders, each by more than any stated margin, and it's otherwise too close to tell if one is within that margin. Signs are counted likewise. A percentage is null where the mean size is within the margin. Agreement between methods doesn't show that they're right.", "quantities": [{"quantity": "the level above the valence band, in eV", "methods_and_checks": ["DFT, in supercells of 120 to 224 sites, with the screened hybrid HSE06, r²SCAN with 1/ε∞ of exact exchange (DD-r²SCAN), the middle-range hybrid HISS and plain r²SCAN. Each has its own band edges and its own curves, along the line between the two charges' minima. A small v is a vacancy. HSE06's levels passed their lab check, missing 55 measured ones, mostly in Si, Ge and GaN, by 0.13 eV on average (10% of the gap), while HISS's and r²SCAN's failed it. HSE06's differences within a host missed by 0.14 eV, nearly their own mean size, its only three in oxides were about 0.4 eV too shallow, and no gate oxide or silicon nitride was checked."], "members": [{"member": "Se_As–v_As", "note": "+1 is never the stable charge. Its own record has further notes.", "HSE06": 0.59}, {"member": "Se_As–H_i", "note": "+1 is never the stable charge. Its own record has further notes.", "HSE06": 0.97, "DD-r²SCAN": 0.91, "HISS": 1.15, "r²SCAN": 0.7}, {"member": "O_As–Se_As", "note": "+1 is never the stable charge. Its own record has further notes.", "HSE06": 0.85, "DD-r²SCAN": 0.79, "HISS": 1.06, "r²SCAN": 0.58}, {"member": "Se_As–Si_Ga", "note": "+1 is never the stable charge. Its own record has further notes.", "HSE06": 1.12, "DD-r²SCAN": 1.06, "HISS": 1.29, "r²SCAN": 0.85}, {"member": "Se_As–Sn_Ga", "note": "+1 is never the stable charge. Its own record has further notes.", "HSE06": 1.07, "DD-r²SCAN": 1.02, "HISS": 1.27, "r²SCAN": 0.8}]}, {"quantity": "the mean of the two charges' relaxation energies, in eV", "methods_and_checks": ["DFT, in supercells of 120 to 224 sites, with the screened hybrid HSE06, r²SCAN with 1/ε∞ of exact exchange (DD-r²SCAN), the middle-range hybrid HISS and plain r²SCAN. Each has its own band edges and its own curves, along the line between the two charges' minima. A small v is a vacancy. These missed their lab check: 20 in HSE06, mostly in GaN, were too large by 0.17 eV on average (53% of their mean), as an offset and not a factor, though changes within a host were good to 28%."], "members": [{"member": "Se_As–v_As", "note": "+1 is never the stable charge. Its own record has further notes."}, {"member": "Se_As–H_i", "note": "+1 is never the stable charge. Its own record has further notes. r²SCAN's rests on an extended curve."}, {"member": "O_As–Se_As", "note": "+1 is never the stable charge. Its own record has further notes."}, {"member": "Se_As–Si_Ga", "note": "+1 is never the stable charge. Its own record has further notes. HSE06's, DD-r²SCAN's, HISS's and r²SCAN's rest on an extended curve."}, {"member": "Se_As–Sn_Ga", "note": "+1 is never the stable charge. Its own record has further notes. HSE06's, DD-r²SCAN's, HISS's and r²SCAN's rest on an extended curve."}]}, {"quantity": "the classical barrier to capturing an electron, in eV, where the level is in the gap and the curves give one under 2.5", "methods_and_checks": ["DFT, in supercells of 120 to 224 sites, with the screened hybrid HSE06, r²SCAN with 1/ε∞ of exact exchange (DD-r²SCAN), the middle-range hybrid HISS and plain r²SCAN. Each has its own band edges and its own curves, along the line between the two charges' minima. A small v is a vacancy. These missed their lab check: half of 16 in HSE06 were 0.12 to 2.3 eV where the measured activation energy is under 0.09, so a high one doesn't show that the real capture is slow."], "members": [{"member": "Se_As–v_As", "note": "+1 is never the stable charge. Its own record has further notes. HSE06's, DD-r²SCAN's and r²SCAN's rest on an extended curve.", "HSE06": 0.02, "DD-r²SCAN": 0.04, "r²SCAN": 0.0}, {"member": "Se_As–H_i", "note": "+1 is never the stable charge. Its own record has further notes. HSE06's, DD-r²SCAN's, HISS's and r²SCAN's rest on an extended curve.", "HSE06": 0.01, "DD-r²SCAN": 0.03, "HISS": 0.06, "r²SCAN": 0.0}, {"member": "O_As–Se_As", "note": "+1 is never the stable charge. Its own record has further notes. HSE06's is not found, as the level stops moving."}, {"member": "Se_As–Si_Ga", "note": "+1 is never the stable charge. Its own record has further notes. HSE06's, DD-r²SCAN's, HISS's and r²SCAN's rest on an extended curve.", "HSE06": 0.01, "DD-r²SCAN": 0.0, "HISS": 0.0, "r²SCAN": 0.03}, {"member": "Se_As–Sn_Ga", "note": "+1 is never the stable charge. Its own record has further notes. HSE06's, DD-r²SCAN's, HISS's and r²SCAN's rest on an extended curve.", "HSE06": 0.0, "DD-r²SCAN": 0.0, "HISS": 0.01, "r²SCAN": 0.01}]}, {"quantity": "the classical barrier to capturing a hole, in eV, where the level is in the gap and the curves give one under 2.5", "methods_and_checks": ["DFT, in supercells of 120 to 224 sites, with the screened hybrid HSE06, r²SCAN with 1/ε∞ of exact exchange (DD-r²SCAN), the middle-range hybrid HISS and plain r²SCAN. Each has its own band edges and its own curves, along the line between the two charges' minima. A small v is a vacancy. These missed their lab check: half of 16 in HSE06 were 0.12 to 2.3 eV where the measured activation energy is under 0.09, so a high one doesn't show that the real capture is slow."], "members": [{"member": "Se_As–v_As", "note": "+1 is never the stable charge. Its own record has further notes.", "HSE06": 0.0, "DD-r²SCAN": 0.0, "r²SCAN": 0.04}, {"member": "Se_As–H_i", "note": "+1 is never the stable charge. Its own record has further notes."}, {"member": "O_As–Se_As", "note": "+1 is never the stable charge. Its own record has further notes. HSE06's, DD-r²SCAN's and r²SCAN's rest on an extended curve.", "DD-r²SCAN": 0.08, "r²SCAN": 0.03}, {"member": "Se_As–Si_Ga", "note": "+1 is never the stable charge. Its own record has further notes."}, {"member": "Se_As–Sn_Ga", "note": "+1 is never the stable charge. Its own record has further notes. DD-r²SCAN's rests on an extended curve."}]}]}